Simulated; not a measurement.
{"formula": "RbLaMnWO6", "space_group": "P2_1", "property": "band gap", "method": {"name": "HSE06, without phonons or spin–orbit coupling, but for the values that name the coupling", "program": "dft", "known_error": "In our tests on 44 magnetic insulators of 3d metals, HSE06 missed the measured gap, mostly an edge of absorption, by 0.7 eV on average, and was usually too wide."}, "notes": ["Whether the gap is direct is judged in the zone of the magnetic cell, which is twice as large as the crystal's primitive cell and folds its bands.", "Excitations within a partly filled d shell can absorb light far below this gap.", "That is with the moments along c, and is only an estimate, since a magnet's band edges may be other states in the two methods.", "The remaining notes are on the crystal's structure and ground state.", "r²SCAN+U can choose the wrong magnetic order, or give one to a crystal that really has none."], "caution": "The crystal's structure or ground state is in some doubt; see the notes after the results.", "values": {"band_gap_eV": 3.21, "gap_type": "indirect", "least_direct_gap_eV": 3.27, "band_gap_with_spin_orbit_eV": 3.18, "sizes_of_the_largest_moments_within_atomic_spheres_μB": {"Mn": 4.21}}, "structure": {"cell": {"a": 5.712, "b": 5.689, "c": 8.211, "beta": 90.41}, "sites": [["Rb", "2a", 0.2427, 0, -0.0004], ["La", "2a", 0.2416, 0.0173, 0.4988], ["Mn", "2a", 0.2564, 0.5055, 0.7546], ["W", "2a", 0.2445, 0.5031, 0.2526], ["O", "2a", -0.0054, 0.2308, 0.7428], ["O", "2a", 0.0268, 0.2515, 0.2555], ["O", "2a", 0.1869, 0.4928, 0.497], ["O", "2a", 0.2784, 0.5024, 0.03], ["O", "2a", 0.4762, 0.7448, 0.3039], ["O", "2a", 0.5064, 0.7761, 0.6959]], "relaxed_in": "r²SCAN+U (U = 1.7 eV on Mn and 3 eV on W)", "starting_structure": "a calculated one from the Materials Project"}, "ground_state": {"method": "r²SCAN+U", "program": "dft", "energy_above_hull_meV_per_atom": 0, "band_gap_eV": 2.4, "band_gap_with_spin_orbit_eV": 2.36, "magnetic_order": "antiferromagnetic"}, "notes_on_the_results": {"notes": ["The gap with spin–orbit coupling is HSE06's, less the 0.03 eV that the coupling takes from the gap in r²SCAN+U on this structure.", "The remaining notes are on the crystal's structure and ground state.", "In rougher runs, whose k-points may differ, another magnetic order lies only 1.5 meV per Mn above the one that is given, and has a gap in r²SCAN+U that is about 0.3 eV narrower."]}, "run_times": {"this_property": ["HSE06 single point with band energies (40 atoms, 18 k-points, bands at 9 k-points, spin-polarised): 2.6 min on 32 vCPUs (AMD EPYC)."]}}